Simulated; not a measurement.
{"formula": "KNiFe2Br8", "space_group": "P1", "property": "magnetic ground state among collinear orders", "method": {"name": "r²SCAN+U+rVV10 (U = 2.4 eV on Ni and 2.5 eV on Fe)", "program": "dft", "known_error": "On oxides and halides with a U in our tests, it told rightly whether a magnet has a net moment or is an antiferromagnet in 158 of 184, missed measured ordered moments by 0.3 μB on average, and gave an order to 10 of 11 that really have none. Its competing phases and elements may have used any of our builds. Put on one zero, their energies agreed within 0.13 meV per atom in nine of ten, but about one magnetic run in fifty ended in another state."}, "notes": ["The moments are spins alone, and a site's is that within a sphere whose radius is about 0.4 of its atom's shortest bond.", "A label such as Fe1 counts that element's sites, in the structure's order.", "In our tests on five chlorides and bromides, the gap in r²SCAN with a U was up to 1.5 eV too narrow.", "With a U, an order of the d orbitals can distort a crystal far more than it really does."], "caution": "Some of these results are doubtful; see the notes after them.", "structure": {"cell": {"a": 6.441, "b": 6.445, "c": 9.217, "alpha": 84.25, "beta": 84.69, "gamma": 69.93}, "sites": [["K", "1a", 0, 0, 0], ["Ni", "1a", 0.9878, 0.0163, 0.5152], ["Fe", "1a", 0.3784, 0.4106, 0.2972], ["Fe", "1a", 0.6233, 0.6526, 0.7225], ["Br", "1a", 0.2104, 0.7493, 0.7067], ["Br", "1a", 0.2335, 0.2605, 0.5098], ["Br", "1a", 0.264, 0.804, 0.3049], ["Br", "1a", 0.2878, 0.3414, 0.0729], ["Br", "1a", 0.6608, 0.7231, 0.967], ["Br", "1a", 0.7302, 0.2398, 0.7092], ["Br", "1a", 0.7569, 0.7864, 0.488], ["Br", "1a", 0.7727, 0.2898, 0.3]], "relaxed_in": "r²SCAN+U+rVV10 (U = 2.4 eV on Ni and 2.5 eV on Fe)", "starting_structure": "a calculated one from the Alexandria database"}, "values": {"magnetic_order": "ferrimagnetic", "kind_of_order_is_decided_in_this_method": false, "net_moment_μB_per_formula_unit": 7.0, "magnetisation_T": 0.23, "site_moments_μB": {"Ni": -1.6, "Fe1": 3.86, "Fe2": 3.52, "Br2": 0.11, "Br4": 0.15, "Br5": 0.04, "Br3": 0.09, "Br8": 0.09}, "list_of_orders": [{"order": "the ground state's order (spins opposed in all of the Fe2–Ni pairs at 4.09 Å, all of the Fe1–Ni pairs at 4.41 Å, all of the Fe2–Ni pairs at 4.44 Å and none of the Fe1–Fe2 pairs at 5.62 Å)", "energy_meV_per_magnetic_atom": -42}, {"order": "spins opposed in all of the Fe2–Ni pairs at 4.09 Å, all of the Fe1–Ni pairs at 4.41 Å, all of the Fe2–Ni pairs at 4.44 Å and all of the Fe1–Fe2 pairs at 5.62 Å", "energy_meV_per_magnetic_atom": -41}, {"order": "spins opposed in all of the Fe2–Ni pairs at 4.09 Å, 2/3 of the Fe1–Ni pairs at 4.41 Å, none of the Fe2–Ni pairs at 4.44 Å and all of the Fe1–Fe2 pairs at 5.62 Å", "energy_meV_per_magnetic_atom": -33}, {"order": "parallel spins", "energy_meV_per_magnetic_atom": 0}]}, "ground_state": {"method": "r²SCAN+U+rVV10", "program": "dft", "energy_above_hull_meV_per_atom": 85}, "notes_on_the_results": {"notes": ["By their coarse meshes of k-points, the list's energies can be several meV off.", "The crystal's relaxation began in space group C2/m with 12 atoms in the primitive cell, and didn't keep that symmetry.", "The magnetic order is undecided, since the lowest states are too close to rank with confidence. One of them has opposed spins and no net moment, and the values are for another. Spins are opposed in all of the Fe2–Ni pairs at 4.09 Å and in all of the Fe1–Ni pairs at 4.39 Å.", "This is the lowest state found from 33 collinear starts. The list's distances and energies, per Ni or Fe atom, are from rougher runs with fewer k-points, on the structure relaxed from parallel spins. With the two compared states relaxed and with the full k-points, this state lies 43 meV per Ni or Fe atom below parallel spins. The list leaves out further states, from −33 up.", "The electrons with a U may settle in several states, and this is the lowest that a search found in this cell. The orbitals with a U have less symmetry than the starting structure, and the atoms were free to follow."]}}